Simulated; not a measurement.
{"formula": "Mn5SnCl12", "space_group": "C2/m", "property": "relaxed structure and formation energy", "method": {"name": "r²SCAN+U+rVV10 (U = 1.7 eV on Mn)", "program": "dft", "known_error": "On oxides and halides with a U in our tests, it missed measured formation enthalpies by 0.03 eV per atom and volumes by 2% on average. Its competing phases and elements may have used any of our builds. Put on one zero, their energies agreed within 0.13 meV per atom in nine of ten, but about one magnetic run in fifty ended in another state."}, "notes": ["A learned potential took the relaxation's first steps, and DFT finished it. No distortion of lower symmetry was looked for, except any that an order of spins or orbitals brings, so the crystal may be unstable against one.", "The values with spin–orbit coupling rest on a further run, with no atom moved and the spins started along c. All the others leave it out.", "The hull is built from a list of measured and predicted phases of these elements, in the same method. Most of those were relaxed by a learned potential and then loosely by DFT, which in a few left the potential's cell as it was.", "The energies of the metals with a U, and of O₂, F₂ and Cl₂, each have a shift that is fitted to measured formation enthalpies.", "A label such as Mn1 counts that element's sites, in the structure's order.", "The formation energy is relative to Mn's fitted energy, grey Sn and Cl₂'s fitted energy.", "Our list of phases has no other structure of this formula, so none was compared.", "In our tests on five chlorides and bromides, the gap in r²SCAN with a U was up to 1.5 eV too narrow.", "r²SCAN+U+rVV10 can choose the wrong magnetic order, or give one to a crystal that really has none."], "caution": "Some of these results are doubtful; see the notes after them.", "structure": {"cell": {"a": 6.541, "b": 11.327, "c": 11.808, "beta": 100.64}, "sites": [["Mn", "2a", 0, 0, 0], ["Mn", "4g", 0, 0.3336, 0], ["Mn", "4h", 0, 0.1667, 0.5], ["Sn", "2d", 0, 0.5, 0.5], ["Cl", "4i", 0.1751, 0, 0.6261], ["Cl", "4i", 0.3735, 0, 0.1181], ["Cl", "8j", 0.1285, 0.1663, 0.8843], ["Cl", "8j", 0.2255, 0.3165, 0.6261]], "relaxed_in": "r²SCAN+U+rVV10 (U = 1.7 eV on Mn)", "before_relaxation": {"source": "a calculated one from the Alexandria database", "space_group": "C2/m", "cell": {"a": 6.579, "b": 11.408, "c": 13.039, "beta": 90.11}, "sites": [["Mn", "2a", 0, 0, 0], ["Mn", "4g", 0, 0.3334, 0], ["Mn", "4h", 0, 0.1666, 0.5], ["Sn", "2d", 0, 0.5, 0.5], ["Cl", "4i", 0.1308, 0, 0.612], ["Cl", "4i", 0.3341, 0, 0.1036], ["Cl", "8j", 0.1662, 0.1665, 0.8968], ["Cl", "8j", 0.1849, 0.3153, 0.6118]]}}, "values": {"formation_energy_eV_per_atom": -1.526, "energy_above_hull_meV_per_atom": 27, "band_gap_eV": 3.41, "density_g_per_cm3": 3.16, "volume_Å3_per_atom": 23.88, "magnetic_order": "ferrimagnetic", "kind_of_order_is_decided_in_this_method": false, "net_moment_μB_per_formula_unit": 5.0, "formation_energy_with_spin_orbit_eV_per_atom": -1.524, "band_gap_with_spin_orbit_eV": 3.41, "dimensions_of_bonding": 2, "is_polar": false, "nearest_neighbours_Å": {"Mn–Cl": 2.54, "Sn–Cl": 2.81}, "neighbours": {"Mn1, Mn2 and Mn3": "6 Cl at 2.54 to 2.58 Å [MnCl₆ octahedron, angles 84 to 96°]", "Sn": "6 Cl at 2.81 Å [SnCl₆ octahedron, angles 85 to 95°]", "Cl1 and Cl4": "2 Mn at 2.54 Å (96° apart) and 1 Sn at 2.81 Å", "Cl2 and Cl3": "3 Mn at 2.56 to 2.58 Å"}, "shortest_distances_of_other_pairs_Å": {"Mn–Mn": 3.77, "Mn–Sn": 3.78}, "lowest_mixture_of_other_formulas": [{"formula": "MnCl2", "space_group": "R-3m", "share_of_atoms": 0.833, "formation_energy_eV_per_atom": -1.635, "structure_is_from": "the Materials Project"}, {"formula": "SnCl2", "space_group": "Pnma", "share_of_atoms": 0.167, "formation_energy_eV_per_atom": -1.144, "structure_is_from": "the Materials Project"}], "energy_above_that_mixture_meV_per_atom": 27}, "notes_on_the_results": {"notes": ["Through their 6 Cl, Mn1 and Mn2 each share edges with 6 Mn. Through its 6 Cl, Mn3 shares edges with 3 Mn and 3 Sn. Through its 6 Cl, Sn shares edges with 6 Mn.", "The strongest bonds, judged by their lengths, form layers, and the shortest contact between those is Cl–Cl at 3.64 Å.", "The magnetic order is undecided, since the lowest states are too close to rank with confidence.", "Occupations of the d shells' natural orbitals, out of 1 for each spin, with U = 1.7 eV on Mn: Mn1, majority 1.00 × 5 and minority 0.09 × 2, 0.02 × 3; Mn2, majority 1.00 × 5 and minority 0.09 × 2, 0.02 × 3; Mn3, majority 1.00 × 5 and minority 0.10 × 2, 0.03 × 2, 0.02.", "Whether the band gap is direct is left open, since the calculated cell is nearly 3 copies of a smaller one, whose bands it folds together."]}, "run_times": {"relaxation_and_ground_state": ["The learned potential PET-OMat, first guess at the structure, which DFT may not use (18 atoms): 8 s on 4 vCPUs (AMD EPYC).", "r²SCAN+U+rVV10 single point, 3 runs (spin-polarised): from 11 s (18 atoms, 24 k-points, light settings) to 75 s (72 atoms, 6 k-points, light settings) on 4 vCPUs (Intel Xeon), summing to 1.8 min.", "r²SCAN+U+rVV10 relaxation, 2 runs (18 atoms, 24 k-points, spin-polarised): 22 s (2 steps) and 40 s (8 steps) on 4 vCPUs.", "r²SCAN+U+rVV10 relaxation, 3 runs (18 atoms, spin-polarised, 2 steps): from 17 s (96 k-points) to 23 s (108 k-points) on 16 vCPUs (AMD EPYC), summing to 62 s.", "r²SCAN+U+rVV10 single point, 39 runs (spin-polarised, light settings): from 8 s (18 atoms, 60 k-points) to 22 s (36 atoms, 12 k-points) on 16 vCPUs, summing to 9.1 min.", "r²SCAN+U+rVV10 relaxation (36 atoms, 48 k-points, spin-polarised, 2 steps): 57 s on 16 vCPUs (Intel Xeon).", "r²SCAN+U+rVV10 single point with band energies, 2 runs (18 atoms, 96 k-points, spin-polarised): 4 s (bands at 78 k-points) and 4 s (bands at 49 k-points) on one H100 GPU.", "r²SCAN+U+rVV10 single point with band energies, 2 runs (18 atoms, spin-polarised): 39 s (18 k-points, bands at 12 k-points) and 50 s (96 k-points, bands at 45 k-points) on 4 vCPUs.", "r²SCAN+U+rVV10+SOC single point with band energies (18 atoms, 18 k-points, bands at 12 k-points): 17 min on 4 vCPUs (Intel Xeon Platinum 8259CL).", "Together these used 4.4 vCPU-hours and 8 s of an H100."]}}